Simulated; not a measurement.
{"formula": "MgPd2PtO6", "space_group": "Cmmm", "property": "point defect", "of": {"defect": "Pd on Pt's site"}, "method": {"name": "r²SCAN supercell at one k-point, searched from several starting structures in PBEsol, relaxed in VASP, given its energies by single points in our DFT code, corrected for its size, and set against HSE06's band edges", "program": "VASP 6.6.1 for the supercells' structures, with our DFT code for their energies, our DFT code for the band edges and the permittivity, and pydefect 0.10.1 for the correction", "known_error": "This sort of defect wasn't checked systematically, but donors' levels deeper than 0.1 eV were 0.4 eV from measured ones on average, and anion vacancies' 0.6 eV; formation energies were 0.5 eV off for Schottky and Frenkel pairs, nearly all in halides, and a like calculation of neutral oxygen vacancies was 0.8 eV off; those tests had no host whose gap r²SCAN closes. All those tests but the oxygen vacancies' had VASP's energies for the supercells, and not our DFT code's. The cells weren't relaxed again in our DFT code, which would usually change the energies only slightly."}, "notes": ["Each charge's spin was chosen at a k-point that splits degenerate levels, and in PBEsol unless another came close there, so a higher one may be the true one. Only the nearest neighbours are listed, so longer bonds may be left out."], "caution": "Some of these results are doubtful; see the notes after them.", "structure": {"cell": {"a": 7.094, "b": 9.887, "c": 3.153}, "sites": [["Mg", "2a", 0, 0, 0], ["Pd", "4f", 0.25, 0.25, 0.5], ["Pt", "2b", 0.5, 0, 0], ["O", "4j", 0, 0.149, 0.5], ["O", "8p", 0.2101, 0.3737, 0]], "relaxed_in": "r²SCAN", "starting_structure": "a calculated one from the Open Quantum Materials Database"}, "values": {"host_band_gap_eV": 0.49, "stable_charges": [0], "further_charges_may_be_stable": true, "transition_levels": [], "formation_energy_with_fermi_level_at_valence_band_top_eV": {"0": -0.37}, "formation_energy_with_fermi_level_in_mid_gap_eV": -0.37, "growth_for_these_energies": {"chemical_potentials_from_elements_at_0_K_eV": {"Pd": -0.66, "Pt": -1.12}, "in_equilibrium_with": ["the phases into which the crystal would decompose, in its place", "solid MgPd₃O₆ (structure by analogy)", "solid MgPdPt₂O₆ from OQMD", "solid PdO from the Materials Project", "solid Mg₆PdO₈ (structure by analogy)"]}}, "ground_state": {"method": "r²SCAN", "program": "our DFT code", "energy_above_hull_meV_per_atom": 39, "magnetic_order": "none"}, "notes_on_the_results": {"notes": ["Its formation energy is below zero at every Fermi level, so either the crystal takes up this defect in bulk, or a competing phase that would limit it isn't listed.", "Charges from +4 to 0 were calculated, in a supercell of 80 atoms whose images lie 9.5 Å apart. There, at one mean-value k-point, away from Γ, VASP relaxed ten defect structures with PBEsol, and then, with r²SCAN, the best at each charge that the defect held. A relaxation stops, often at its first step in the second functional, once it is predicted to gain under 4 meV more in the first or 8 meV in the second, and that gain is counted. One that runs out of steps may have up to 50 meV left. The size correction (after Kumagai and Oba) uses a static permittivity of 18 to 28 by axis, from our DFT code's perturbation theory with r²SCAN. That functional gives this crystal a direct gap of only 0.07 eV, so the permittivity is a rough one, from a coarse k-mesh that avoids the points of high symmetry.", "Aligned by the mean electrostatic potential, HSE06's valence-band top lies 0.32 eV below r²SCAN's, and its conduction-band bottom 0.16 eV above r²SCAN's, whose gap is 0.01 eV with the supercell's settings. Since its bands meet or nearly do, r²SCAN's edges needn't be the same states as HSE06's, so whatever rests on them is rough. Spin–orbit coupling is left out, and may narrow that gap by up to a few tenths of an eV. Unless it is said below, a deep level stays put while those edges move, so its depth changes by that edge's shift.", "The formation energies and levels are from single points in our DFT code with r²SCAN, at the same k-point, on the structures that VASP relaxed: the perfect cell's and the defect's at a charge of 0. The elements' energies are our DFT code's too, as the chemical potentials are. The structures, the spins and the orbitals that decide which states count are VASP's. So are r²SCAN's own gap and band edges above.", "The defect is neutral at every Fermi level, with no level in the gap.", "At a charge of 0, it has 4 O at 1.95 Å, where Pt had 4 O at 1.94 Å.", "By these energies the crystal can't form from O₂ at 1000 K and 1 bar (−1.10 eV for O), so, of the growths that its competing phases allow, the one that needs the least of that gas is taken, whether or not it is the best. These energies put the crystal 39 meV per atom above its competing phases of other formulas, so it is taken as level with them, which narrows the chemical potentials' range or fixes them.", "Where Pd has a partly filled d or f shell, its levels are less sure, since r²SCAN misplaces such a shell. No run was made at a negative charge, since the search stops where PBEsol shows no level of the defect's own for more electrons, so such a state isn't ruled out.", "The remaining notes are on the crystal's structure and ground state.", "In r²SCAN, a gap as narrow as this crystal's is often half the real one, or less.", "Spin–orbit coupling takes the ground state's density of states at the Fermi level from 0.00 to 0.06 per eV per atom."]}, "run_times": {"this_property": ["Our DFT code, r²SCAN single point, 4 runs: from 8 s (10 atoms, 105 k-points) to 29 s (80 atoms, 1 k-point) on 4 vCPUs, summing to 71 s.", "Our DFT code, HSE06 single point with band energies, 2 runs (10 atoms, 150 k-points, bands at 4 k-points): 76 to 77 s each on 16 vCPUs (AMD EPYC).", "Our DFT code, HSE06 single point (10 atoms, 150 k-points): 38 s on 16 vCPUs (AMD EPYC).", "Our DFT code, r²SCAN single point with band energies (10 atoms, 189 k-points, bands at 4 k-points): 9 s on 4 vCPUs (AMD EPYC).", "Our DFT code, r²SCAN DFPT permittivity and Born charges with their ground state (10 atoms, 105 k-points): 1.7 min on 16 vCPUs (AMD EPYC).", "Our DFT code, r²SCAN DFPT Γ-point phonons with their ground state (10 atoms, 105 k-points): 9.4 min on 16 vCPUs (AMD EPYC).", "pydefect, finite-size charge corrections, 7 runs: 2 s each on 4 vCPUs (Intel Xeon), summing to 14 s.", "Its runs, timed or not, include those on the perfect crystal, and any on an element, but not those behind its hull of competing phases."]}}